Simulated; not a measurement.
{"step": "TaCl2* → TaCl* + Cl*", "face": "Al₃Ta(110)", "about": "Part of a network of reactions for the thermal atomic layer deposition of Al3Ta on itself. The slab was cut from the crystal at rev-vdW-DF2's lattice (a = 3.846, c = 8.550 Å), and is 8.1 Å thick, with its lowest 57% of atoms held and Al outermost. In rev-vdW-DF2 it had the lowest surface energy of 23 endings of 9 low-index faces that aren't polar, each in its smallest cell, at chemical potentials midway between those of the film's equilibria with its two neighbouring solids. In rev-vdW-DF2's tests of this slab with Cl, CO and an adatom, a finer k-mesh than the energies' moved an energy of adsorption by up to 0.01 eV (0.7%), a wider cell (where the site was the same) by 0.01 eV (0.6%), and more held layers by 0.04 eV (2.3%), where the percentages are of those energies' mean size.", "method": "Plane-wave PAW DFT in our DFT code. rev-vdW-DF2 made the structures and vibrations, from starts that learned potentials proposed, and r²SCAN+rVV10, optB88-vdW and RPBE are single points on those structures. optB88-vdW is close kin to rev-vdW-DF2, so their agreement shows little, and RPBE has no dispersion, so it binds large fragments too weakly. A star marks what is adsorbed. Each fragment is alone in its cell on a clean face, where a film that grows is crowded and rough. Energies are electronic, with no zero-point energy unless they say so. The slab is Al66Ta18, with its lowest 48 atoms held, in a cell of 1.40 nm² by 25 Å, with a dipole correction. Its k-mesh is 2×2 shifted for structures and 3×3 for energies, which are extrapolated from a Gaussian smearing of 0.2 eV. Each energy had a search for lower electronic states. rev-vdW-DF2's also tested for a magnet, and the other methods have spin only where it found one. Wavenumbers are with the slab held still, so by the reduced mass the stretch of a bond to one of its atoms is too low, by up to about half where that atom is much the lighter. Reactants and products are each at their lowest found, and apart, from runs that aren't among those timed here. Atoms count as bonded within 1.22 times the sum of their covalent radii plus 0.1 Å, and hollows of different stacking aren't told apart.", "search": "The learned potential PET-MAD began 18 scans and 40 guesses with the bonds half made, and refined the lowest, which it also tried at 24 other places. Another learned potential climbed from 32 copies of the lowest tops. DFT tried 4 of the lowest paths, and a lower one may exist. Moves between sites and conformers are taken to be faster than the step. One calculator jumped between all these structures, which is the likely cause of any warning on its trajectory's energy.", "known_errors": ["Against 15 barriers of small molecules on Ru, Rh, Ir and NiAl, derived from measurements (three are those of functionals that match molecular beams, one of them RPBE), the mean absolute error was 0.41 eV (46% of the mean size) in rev-vdW-DF2, 0.50 (55%) in r²SCAN+rVV10, 0.35 (39%) in optB88-vdW and 0.16 (18%) in RPBE. On average rev-vdW-DF2 put the 7 from the gas 0.56 eV (77%) too low, the 5 splittings on the surface 0.29 eV (31%) too low and the 3 recombinations 0.28 eV (22%) too high. In rev-vdW-DF2, 29 differences between them of over 0.2 eV (0.87 on average) were 58% off, and 86% had the right sign. So rev-vdW-DF2 missed our pass mark (0.2 eV and 25%, with differences under 50% off and 85% right in sign). RPBE met it. Trends between faces are barely tested. No measured case had a halogen, a precursor or a large ligand, or was on Mo or a silicide.", "In all 26 whole reactions that were checked against tabulated enthalpies (of metal halides, carbonyls and RuO₄), all four methods put the way from the gaseous precursor to the film too far uphill, by a mean 1.6 to 1.9 eV a molecule (47% to 57% of the mean size). Their spread doesn't show this error, and how it's shared among the steps is unknown.", "A random 162 steps were searched again on PET-MAD alone, about three times as hard and from another seed. In rev-vdW-DF2 its top was over 0.1 eV lower (about 14% of a typical barrier) in 24, and that much higher in 11. Only 10 of the lower ones were converged saddles that lead to the products, and those were at most 0.5 eV lower.", "As a test of the program alone, VASP made r²SCAN+rVV10 single points on the same structures for 1099 steps of smaller fragments without spin. Its barriers differed from our DFT code's by a mean 0.004 eV (0.6% of their mean size), and by at most 0.03."], "outcome": "The top is a saddle that was converged on DFT's forces, with a negative curvature along its mode. DFT relaxations from its two sides gave the structures before and after it. Those could stop at 0.05 eV/Å, so either may be a shelf and no true minimum.", "top_above_the_reactants_eV": {"rev-vdW-DF2": 0.68, "r²SCAN+rVV10": 0.75, "optB88-vdW": 0.64, "RPBE": 0.65, "range": "0.11 eV, 16% of their mean size (0.11 eV without RPBE)"}, "reaction_energy_eV": {"rev-vdW-DF2": 0.41, "r²SCAN+rVV10": 0.37, "optB88-vdW": 0.38, "RPBE": 0.24, "range": "0.17 eV, 49% of their mean size (0.04 eV without RPBE)", "signs": "agree"}, "rates": {"about": "By transition-state theory, at kT/h over the highest in free energy of the top and the two sides, with no tunnelling, diffusion or count of equivalent paths. Where two fragments meet, a constant is per site, and is to be multiplied by both coverages. The adsorbate's atoms vibrate harmonically on a rigid slab, with imaginary modes and those under 50 cm⁻¹ raised to that, which understates the entropy of what is loosely bound.", "°C": [200, 300, 400], "forward": {"rev-vdW-DF2_zero_point_change_to_the_top_eV": -0.01, "rev-vdW-DF2_prefactor_over_the_top_at_300_°C_per_s": "2.0e+12", "log10_rate_constant_per_s": {"rev-vdW-DF2": [5.2, 6.4, 7.3], "r²SCAN+rVV10": [4.4, 5.8, 6.8], "optB88-vdW": [5.5, 6.7, 7.5], "RPBE": [5.5, 6.7, 7.5], "range": [1.1, 0.9, 0.7], "range_without_RPBE": [1.1, 0.9, 0.7]}}, "backward": {"rev-vdW-DF2_zero_point_change_to_the_top_eV": -0.01, "rev-vdW-DF2_prefactor_over_the_top_at_300_°C_per_s": "4.0e+12", "log10_rate_constant_per_s": {"rev-vdW-DF2": [9.9, 10.3, 10.7], "r²SCAN+rVV10": [8.6, 9.3, 9.8], "optB88-vdW": [9.9, 10.4, 10.7], "RPBE": [8.4, 9.1, 9.6], "range": [1.5, 1.3, 1.1], "range_without_RPBE": [1.3, 1.1, 0.9]}}}, "in_rev-vdW-DF2": {"apart": {"TaCl2*": "Ta to 4 Al and 1 Ta", "TaCl*": "Ta to 5 Al", "Cl*": "Cl to 2 Al"}, "along_the_path": {"before": {"eV_against_the_top_on_the_structures_mesh": -0.69, "parting_Ta1–Cl2_Å": 2.35, "bonded": "Ta to 4 Al and 1 Ta"}, "top": {"eV_against_the_top_on_the_structures_mesh": 0.0, "parting_Ta1–Cl2_Å": 3.67, "bonded": "Ta to 5 Al and 1 Ta; Cl to 1 Al"}, "after": {"eV_against_the_top_on_the_structures_mesh": -0.04, "parting_Ta1–Cl2_Å": 4.83, "bonded": "Ta to 5 Al and 1 Ta; Cl to 1 Al"}}, "at_the_top": {"bonds_to_the_slab_Å": {"Ta1–Ta(s)": [2.61], "Ta1–Al(s)": [2.69, 2.69, 2.99, 2.99, 3.17], "Cl2–Al(s)": [2.25]}, "own_bonds_Å": {"Ta1–Cl3": 2.33}, "bader_charge_e": -1.3, "bader_charges_e": {"Ta1": 0.13, "Cl2": -0.82, "Cl3": -0.61}, "work_function_eV": {"clean": 4.01, "with_it": 4.64}, "d_band_centre_of_the_bonded_atoms_when_clean_eV": 0.47, "largest_move_of_a_slab_atom_Å": 0.27, "wavenumbers_cm-1": "41i 42 45 63 69 108 143 250 336", "structure_Å": "Ta1 0.00 0.00 1.21; Cl2 3.11 1.59 2.36; Cl3 -1.68 0.13 2.82; Ta(s) -0.51 -0.02 -1.36; Al(s) 2.23 -0.01 -1.04; Al(s) 0.99 -2.30 0.21; Al(s) -1.79 2.09 0.03; Al(s) -1.76 -2.12 0.05; Al(s) 0.93 2.28 0.12; Al(s) 3.65 2.07 0.23"}}, "run_times": ["a search for a fragment's poses with the learned potential PET-MAD (87 atoms): 285 s on 16 vCPUs (AMD EPYC).", "a search for a step's saddles with the learned potential PET-MAD (87 atoms): 387 s on 16 vCPUs (AMD EPYC).", "rev-vdW-DF2 search for a saddle and its ends in our DFT code, with the learned potential PET-MAD choosing the steps, 2 runs (87 atoms): 827 to 1,097 s each on 16 vCPUs (AMD EPYC).", "rev-vdW-DF2 relaxation of a slab in our DFT code (84 atoms): 35 s on 16 vCPUs (AMD EPYC).", "rev-vdW-DF2 single point on a slab in our DFT code, with a search for lower electronic states, 3 runs (84 to 87 atoms): 18 to 714 s each on 16 vCPUs (AMD EPYC, Intel Xeon).", "r²SCAN+rVV10 single point on a slab in our DFT code, with a search for lower electronic states, 2 runs (84 to 87 atoms): 121 to 126 s each on 16 vCPUs (AMD EPYC).", "optB88-vdW single point on a slab in our DFT code, with a search for lower electronic states, 2 runs (84 to 87 atoms): 29 to 91 s each on 16 vCPUs (AMD EPYC).", "RPBE single point on a slab in our DFT code, with a search for lower electronic states, 2 runs (84 to 87 atoms): 28 to 44 s each on 16 vCPUs (AMD EPYC).", "searches for saddles and their ends with a learned potential, and not DFT (87 atoms): 13 s on one shared H100.", "rev-vdW-DF2 force constants of an adsorbate by finite differences in our DFT code (87 atoms): 239 s on 16 vCPUs (AMD EPYC)."]}